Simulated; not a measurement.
{"material": "P6₃/mmc Hf₃Al₃C₅(0001) on Pnma Co₂Si(001)", "family": "joints between two conductors", "design": {"substrate": "Co2Si", "film": "Hf3Al3C5", "fit": 1}, "method": "One abrupt interface between two stoichiometric slabs in vacuum, at 0 K, with the film strained to the substrate. Indices are on the axes of each space group's standard setting. Each crystal was relaxed beforehand in r²SCAN+rVV10 in VASP. The learned potential PET-MAD ranked its faces and endings, and with D3 chose the arrangement, and but for magnetic metals and some other magnets set the film's thinning and inner displacements and each slab's far face, which DFT holds as they are. r²SCAN+rVV10 in our DFT code (PAW, 480 eV, dipole correction) relaxed up to 6 Å on each side of the interface, and the same atoms of each slab alone, for up to three pairs of endings. The values are those of the pair with the highest work of separation less the cost of its two cuts, which is the potential's less what the bare slabs gain in DFT.", "check_against_measurements": {"summary": "The works were compared with published values for 30 pairs. The 6 pairs of solid elements, whose values rest on estimated surface energies, were 0.27 J/m² off (root mean square), but the 24 of a metal on a carbide, nitride or boride, mostly measured as liquid drops and then raised by 28% (the median by which the solid metals' calculated surface energies exceed their liquids' measured surface tensions), were 1.3 J/m² too high on average, and their differences hardly beat predicting none (1.15 against 1.26 J/m²). The work functions of 41 faces, nearly all of elements, were 0.31 eV off, and 0.11 eV too low on average. Works between other compounds, and the distance, are unchecked. About a fifth of the library was added after this comparison: most of its magnets, ordered alloys and semimetals, every crystal of over 24 atoms, and those with Pr, Nd or a noble gas.", "properties": {"work of separation": {"bar": "missed, with an error in a change of 1.18 J/m², against a bar of 0.45 and 1.44 for predicting no change", "least_change_taken_as_resolved": "1.45 J/m²"}, "contact potential": {"bar": "missed, with an error in a change of 0.41 eV, against a bar of 0.30 and 0.82 for predicting no change", "least_change_taken_as_resolved": "0.45 eV"}}}, "warnings": ["Co₂Si is taken to have no magnetic order, and so has no spin here, whether or not r²SCAN would give it a moment.", "Nothing tests how far the two crystals would react in time, or whether this interface could be grown. Other faces, endings or oxygen contents can give very different values."], "caution": "Some of these results are doubtful; see the notes after them.", "substrate": {"formula": "Co2Si", "space_group": "Pnma", "lattice_lengths_A": [4.798, 3.659, 6.982], "face": "(001)", "cells_in_the_ending": 1, "outer_planes_before_relaxing": "CoSi, Co at 1.1 Å, Co at 1.5 Å, CoSi at 2.4 Å", "on_the_relaxed_bare_face": "each element's outermost atom lies at a depth of 0.0 Å for Co and 0.2 Å for Si", "bare_work_function_eV": 4.78}, "film": {"formula": "Hf3Al3C5", "space_group": "P6_3/mmc", "lattice_lengths_A": [3.312, 3.312, 27.327], "face": "(0001)", "cells_in_the_ending": 1, "outer_planes_before_relaxing": "Al, C at 0.7 Å, Hf at 2.2 Å", "on_the_relaxed_bare_face": "each element's outermost atom lies at a depth of 0.0 Å for Al, 0.6 Å for C and 2.2 Å for Hf", "note": "The lattice lengths are the unstrained crystal's, and the bare levels the strained film's.", "bare_work_function_eV": 2.92}, "fit": "9 cells of Hf₃Al₃C₅(0001) on 5 of Co₂Si(001), with [5-4-10] along [120], in 87.8 Å² and 219 atoms; the film is strained by +3.6% and −0.9% in the plane and −0.6% along its normal", "values": {"work_of_separation_J_per_m2": 3.36, "shortest_distance_across_A": 2.22, "contact_potential_eV": -1.86}, "standard_errors": {}, "definitions": {"work_of_separation_J_per_m2": "The energy to part the interface into two relaxed slabs, with the film still strained.", "shortest_distance_across_A": "The shortest distance between an atom of the substrate and one of the film.", "contact_potential_eV": "The film's work function less the substrate's, on the bare faces that join."}, "search": ["the learned potential PET-MAD, with D3's dispersion, relaxed 32 placings of 2 pairs of endings, and has a work of separation of 3.58 J/m² for this one", "Co₂Si ends, before relaxing and in one cell of its face, in CoSi, Co at 1.1 Å, Co at 1.5 Å, CoSi at 2.4 Å", "Hf₃Al₃C₅ ends, before relaxing and in one cell of its face, in Al, C at 0.7 Å, Hf at 2.2 Å"], "other_endings": ["in the same DFT with Hf₃Al₃C₅ ending in AlC, Al at 2.0 Å, C at 2.7 Å, which ranks 1.25 J/m² behind: contact potential −0.35 eV and work of separation 2.12 J/m², with a bare work function of 4.43 eV for Hf₃Al₃C₅ and C–Si nearest across (its joined cell's furthest atom, of Co, moved 0.66 Å)"], "bonding": "shortest distance across 2.22 Å (C–Co, the film's atom first); contacts within 1.17 times their covalent radii and 0.7 Å of both atoms' shortest: C–Co 2.3 per nm² at 2.22–2.32 Å, Al–Co 17.1 per nm² at 2.29–2.80 Å, Al–Si 5.7 per nm² at 2.40–2.70 Å", "structure": {"cell_A": [[-7.319, 4.798, 0.0], [-3.659, -9.595, 0.0], [0.0, 0.0, 40.32]], "symbols": "Co Si Co Co Si Co Co Si Co Co Si Co Co Si Co Co Si Co Co Si Co Co Si Co Co Si Co Co Si Co Co Si Co Co Si Co Co Si Co Co Si Co Co Si Co Co Si Co Co Si Co Co Si Co Co Si Co Co Si Co Co Si Co Co Si Co Co Si Co Co Si Co Co Si Co Co Si Co Co Si Co Co Si Co Co Si Co Co Si Co Co Si Co Co Si Co Co Si Co Co Si Co Co Si Co Co Si Co Co Si Co Co Si Co Co Si Co Co Si Co Al C Al C Hf C Hf C Hf C Al Al C Al C Hf C Hf C Hf C Al Al C Al C Hf C Hf C Hf C Al Al C Al C Hf C Hf C Hf C Al Al C Al C Hf C Hf C Hf C Al Al C Al C Hf C Hf C Hf C Al Al C Al C Hf C Hf C Hf C Al Al C Al C Hf C Hf C Hf C Al Al C Al C Hf C Hf C Hf C Al", "substrate_atoms": 120, "positions_from_the_learned_potential_A": [[-6.4, -3.4, 6.94], [-6.41, -1.07, 7.09], [-4.58, -4.61, 7.86], [-4.58, -2.18, 8.21], [-6.41, -3.29, 9.12], [-6.4, -0.82, 9.39], [-4.58, -3.99, 10.23], [-4.57, -1.47, 10.51], [-6.4, -2.58, 11.33], [-6.4, -0.18, 11.76], [-4.57, -3.84, 12.52], [-4.57, -1.57, 12.81], [-6.4, -3.22, 13.71], [-6.4, -0.95, 14.0], [-4.57, -4.61, 14.77], [-4.57, -2.2, 15.22], [-6.38, -3.33, 16.01], [-6.41, -0.81, 16.32], [-4.55, -3.98, 17.13], [-4.59, -1.45, 17.52], [-6.38, -2.62, 18.3], [-6.46, -0.18, 18.79], [-4.5, -3.77, 19.32], [-4.7, -1.5, 19.9], [-6.4, 1.4, 6.94], [-6.41, 3.73, 7.09], [-4.58, 0.18, 7.86], [-4.58, 2.61, 8.21], [-6.41, 1.5, 9.12], [-6.4, 3.97, 9.39], [-4.58, 0.81, 10.23], [-8.23, -6.27, 10.51], [-6.4, 2.22, 11.33], [-10.06, -4.98, 11.76], [-4.57, 0.95, 12.52], [-8.23, -6.37, 12.81], [-6.4, 1.57, 13.71], [-6.4, 3.84, 14.0], [-4.58, 0.18, 14.76], [-4.59, 2.57, 15.16], [-6.43, 1.48, 16.01], [-6.43, 3.98, 16.28], [-4.6, 0.84, 17.13], [-8.24, -6.33, 17.3], [-6.44, 2.25, 18.33], [-10.1, -4.97, 18.66], [-4.66, 1.16, 19.35], [-8.18, -6.15, 19.5], [-2.75, -3.4, 6.94], [-2.75, -1.07, 7.09], [-8.24, 0.18, 7.86], [-0.92, -2.18, 8.21], [-2.75, -3.29, 9.12], [-2.75, -0.82, 9.39], [-8.24, 0.81, 10.23], [-0.91, -1.47, 10.51], [-2.74, -2.58, 11.33], [-2.74, -0.18, 11.76], [-8.23, 0.95, 12.52], [-0.91, -1.57, 12.81], [-2.74, -3.22, 13.71], [-2.74, -0.95, 14.0], [-8.23, 0.18, 14.77], [-0.93, -2.21, 15.21], [-2.74, -3.32, 16.02], [-2.77, -0.8, 16.31], [-8.25, 0.85, 17.15], [-0.95, -1.46, 17.47], [-2.76, -2.56, 18.35], [-2.91, -0.15, 18.78], [-8.24, 1.12, 19.36], [-0.99, -1.26, 19.79], [-2.75, 1.4, 6.94], [-6.41, -5.86, 7.09], [-0.92, 0.18, 7.86], [-4.58, -6.98, 8.21], [-2.75, 1.5, 9.12], [-6.4, -5.62, 9.39], [-4.58, -8.78, 10.23], [-4.57, -6.27, 10.51], [-6.4, -7.37, 11.33], [-6.4, -4.98, 11.76], [-4.57, -8.64, 12.52], [-4.57, -6.37, 12.81], [-2.74, 1.57, 13.71], [-6.4, -5.75, 14.0], [-0.92, 0.19, 14.75], [-4.56, -7.0, 15.21], [-2.76, 1.48, 16.0], [-6.36, -5.63, 16.29], [-4.58, -8.77, 17.08], [-4.54, -6.25, 17.55], [-6.41, -7.38, 18.28], [-6.26, -5.03, 18.74], [-4.67, -8.58, 19.24], [-4.27, -6.55, 19.97], [-10.06, -3.4, 6.94], [-2.75, -5.86, 7.09], [-8.24, -4.61, 7.86], [-8.24, -2.18, 8.21], [-10.06, -3.29, 9.12], [-2.75, -5.62, 9.39], [-8.24, -3.99, 10.23], [-8.23, -1.47, 10.51], [-10.06, -2.58, 11.33], [-2.74, -4.98, 11.76], [-8.23, -3.84, 12.52], [-8.23, -1.57, 12.81], [-10.06, -3.22, 13.71], [-2.74, -5.75, 14.0], [-8.23, -4.62, 14.75], [-8.22, -2.21, 15.23], [-10.04, -3.33, 15.99], [-2.73, -5.62, 16.31], [-8.2, -4.03, 17.09], [-8.21, -1.44, 17.55], [-10.01, -2.62, 18.24], [-2.67, -5.03, 18.77], [-8.22, -3.8, 19.24], [-8.14, -1.68, 19.96], [-9.34, -4.83, 33.38], [-7.15, 3.5, 33.18], [-7.15, 3.51, 31.22], [-9.32, -4.84, 30.32], [-3.76, -8.95, 28.94], [-7.15, 3.5, 27.66], [-9.32, -4.85, 26.34], [-3.77, -8.92, 24.96], [-7.15, 3.52, 23.75], [-9.32, -4.84, 22.38], [-3.66, -8.98, 21.44], [-6.9, 1.57, 33.38], [-8.37, 0.3, 33.18], [-8.37, 0.31, 31.22], [-6.88, 1.55, 30.32], [-1.32, -2.55, 28.94], [-8.37, 0.3, 27.66], [-6.88, 1.54, 26.33], [-1.32, -2.55, 24.98], [-8.37, 0.28, 23.73], [-6.86, 1.5, 22.36], [-1.32, -2.64, 21.61], [-1.62, -0.56, 33.38], [-3.08, -1.83, 33.18], [-3.09, -1.82, 31.22], [-1.6, -0.58, 30.32], [-3.35, 0.11, 28.94], [-3.09, -1.83, 27.66], [-1.59, -0.58, 26.32], [-3.34, 0.12, 24.96], [-3.09, -1.83, 23.75], [-1.52, -0.64, 22.2], [-3.25, 0.04, 21.34], [-3.65, 2.1, 33.38], [-5.12, 0.84, 33.18], [-5.12, 0.84, 31.22], [-3.63, 2.09, 30.32], [-5.38, 2.78, 28.94], [-5.12, 0.83, 27.66], [-3.63, 2.06, 26.32], [-5.39, 2.78, 24.99], [-5.1, 0.84, 23.68], [-3.65, 2.04, 22.3], [-5.48, 2.77, 21.48], [-8.12, -1.63, 33.38], [-9.59, -2.9, 33.18], [-9.59, -2.89, 31.22], [-8.1, -1.65, 30.32], [-2.54, -5.75, 28.94], [-9.59, -2.9, 27.66], [-8.11, -1.66, 26.33], [-2.55, -5.76, 24.97], [-9.62, -2.88, 23.71], [-8.1, -1.62, 22.15], [-2.57, -5.58, 21.36], [-2.84, -3.76, 33.38], [-4.3, -5.03, 33.18], [-4.31, -5.02, 31.22], [-2.82, -3.78, 30.32], [-4.57, -3.09, 28.94], [-4.31, -5.03, 27.66], [-2.82, -3.79, 26.33], [-4.58, -3.07, 24.97], [-4.34, -5.05, 23.72], [-2.81, -3.8, 22.4], [-4.57, -3.11, 21.64], [-4.87, -1.09, 33.38], [-6.34, -2.36, 33.18], [-6.34, -2.35, 31.22], [-4.85, -1.11, 30.32], [-6.6, -0.42, 28.94], [-6.34, -2.37, 27.66], [-4.85, -1.12, 26.32], [-6.6, -0.42, 24.98], [-6.36, -2.35, 23.74], [-4.81, -1.14, 22.18], [-6.56, -0.35, 21.34], [-4.06, -6.96, 33.38], [-5.52, -8.23, 33.18], [-5.53, -8.22, 31.22], [-4.04, -6.98, 30.32], [-5.79, -6.28, 28.94], [-5.53, -8.23, 27.66], [-4.04, -7.0, 26.32], [-5.8, -6.3, 24.98], [-5.55, -8.19, 23.65], [-4.09, -6.95, 22.09], [-6.08, -6.17, 21.33], [-6.09, -4.29, 33.38], [-7.56, -5.56, 33.18], [-7.56, -5.55, 31.22], [-6.07, -4.31, 30.32], [-7.82, -3.62, 28.94], [-7.56, -5.57, 27.66], [-6.07, -4.32, 26.33], [-7.85, -3.59, 24.98], [-7.58, -5.57, 23.75], [-6.1, -4.31, 22.39], [-7.8, -3.63, 21.58]], "relaxed_positions_A": [[-6.4, -3.4, 6.94], [-6.41, -1.07, 7.09], [-4.58, -4.61, 7.86], [-4.58, -2.18, 8.21], [-6.41, -3.29, 9.12], [-6.4, -0.82, 9.39], [-4.58, -3.99, 10.23], [-4.57, -1.47, 10.51], [-6.4, -2.58, 11.33], [-6.4, -0.18, 11.76], [-4.57, -3.84, 12.52], [-4.57, -1.57, 12.81], [-6.4, -3.22, 13.71], [-6.4, -0.95, 14.0], [-4.57, -4.6, 14.78], [-4.57, -2.18, 15.23], [-6.38, -3.33, 16.02], [-6.41, -0.82, 16.33], [-4.54, -3.97, 17.15], [-4.6, -1.43, 17.58], [-6.39, -2.63, 18.33], [-6.46, -0.16, 18.82], [-4.52, -3.82, 19.34], [-4.72, -1.52, 19.94], [-6.4, 1.4, 6.94], [-6.41, 3.73, 7.09], [-4.58, 0.18, 7.86], [-4.58, 2.61, 8.21], [-6.41, 1.5, 9.12], [-6.4, 3.97, 9.39], [-4.58, 0.81, 10.23], [-8.23, -6.27, 10.51], [-6.4, 2.22, 11.33], [-10.06, -4.98, 11.76], [-4.57, 0.95, 12.52], [-8.23, -6.37, 12.81], [-6.4, 1.57, 13.71], [-6.4, 3.84, 14.0], [-4.57, 0.19, 14.78], [-4.58, 2.59, 15.19], [-6.42, 1.47, 16.01], [-6.44, 3.97, 16.29], [-4.6, 0.84, 17.16], [-8.23, -6.3, 17.35], [-6.42, 2.24, 18.35], [-10.1, -4.97, 18.67], [-4.64, 1.14, 19.37], [-8.16, -6.18, 19.55], [-2.75, -3.4, 6.94], [-2.75, -1.07, 7.09], [-8.24, 0.18, 7.86], [-0.92, -2.18, 8.21], [-2.75, -3.29, 9.12], [-2.75, -0.82, 9.39], [-8.24, 0.81, 10.23], [-0.91, -1.47, 10.51], [-2.74, -2.58, 11.33], [-2.74, -0.18, 11.76], [-8.23, 0.95, 12.52], [-0.91, -1.57, 12.81], [-2.74, -3.22, 13.71], [-2.74, -0.95, 14.0], [-8.23, 0.2, 14.79], [-0.93, -2.19, 15.22], [-2.74, -3.33, 16.02], [-2.78, -0.82, 16.33], [-8.24, 0.86, 17.17], [-0.95, -1.45, 17.51], [-2.76, -2.58, 18.38], [-2.89, -0.15, 18.8], [-8.23, 1.14, 19.37], [-0.98, -1.29, 19.8], [-2.75, 1.4, 6.94], [-6.41, -5.86, 7.09], [-0.92, 0.18, 7.86], [-4.58, -6.98, 8.21], [-2.75, 1.5, 9.12], [-6.4, -5.62, 9.39], [-4.58, -8.78, 10.23], [-4.57, -6.27, 10.51], [-6.4, -7.37, 11.33], [-6.4, -4.98, 11.76], [-4.57, -8.64, 12.52], [-4.57, -6.37, 12.81], [-2.74, 1.57, 13.71], [-6.4, -5.75, 14.0], [-0.92, 0.2, 14.77], [-4.56, -6.99, 15.22], [-2.75, 1.47, 16.01], [-6.35, -5.63, 16.29], [-4.58, -8.77, 17.1], [-4.53, -6.24, 17.56], [-6.4, -7.4, 18.31], [-6.3, -5.03, 18.7], [-4.64, -8.56, 19.27], [-4.39, -6.44, 19.86], [-10.06, -3.4, 6.94], [-2.75, -5.86, 7.09], [-8.24, -4.61, 7.86], [-8.24, -2.18, 8.21], [-10.06, -3.29, 9.12], [-2.75, -5.62, 9.39], [-8.24, -3.99, 10.23], [-8.23, -1.47, 10.51], [-10.06, -2.58, 11.33], [-2.74, -4.98, 11.76], [-8.23, -3.84, 12.52], [-8.23, -1.57, 12.81], [-10.06, -3.22, 13.71], [-2.74, -5.75, 14.0], [-8.23, -4.6, 14.77], [-8.21, -2.19, 15.24], [-10.04, -3.33, 16.02], [-2.71, -5.63, 16.32], [-8.2, -4.02, 17.11], [-8.21, -1.42, 17.61], [-10.01, -2.63, 18.3], [-2.65, -5.01, 18.8], [-8.22, -3.83, 19.28], [-8.12, -1.71, 20.0], [-9.37, -4.82, 33.45], [-7.17, 3.5, 33.25], [-7.18, 3.51, 31.28], [-9.35, -4.84, 30.39], [-3.78, -8.95, 29.01], [-7.18, 3.5, 27.72], [-9.34, -4.85, 26.4], [-3.79, -8.93, 25.03], [-7.16, 3.5, 23.81], [-9.32, -4.85, 22.43], [-3.68, -9.01, 21.51], [-6.93, 1.57, 33.45], [-8.39, 0.3, 33.25], [-8.4, 0.31, 31.28], [-6.91, 1.55, 30.39], [-1.34, -2.55, 29.01], [-8.4, 0.3, 27.72], [-6.9, 1.54, 26.39], [-1.34, -2.55, 25.05], [-8.38, 0.27, 23.78], [-6.88, 1.48, 22.39], [-1.35, -2.64, 21.66], [-1.64, -0.56, 33.45], [-3.11, -1.83, 33.25], [-3.11, -1.82, 31.28], [-1.62, -0.58, 30.39], [-3.37, 0.11, 29.01], [-3.11, -1.83, 27.72], [-1.62, -0.58, 26.38], [-3.36, 0.11, 25.02], [-3.1, -1.84, 23.81], [-1.54, -0.66, 22.29], [-3.25, -0.02, 21.37], [-3.68, 2.11, 33.45], [-5.14, 0.84, 33.25], [-5.15, 0.85, 31.28], [-3.66, 2.09, 30.39], [-5.41, 2.78, 29.01], [-5.14, 0.83, 27.72], [-3.65, 2.07, 26.39], [-5.41, 2.77, 25.05], [-5.12, 0.83, 23.74], [-3.67, 2.03, 22.35], [-5.5, 2.76, 21.53], [-8.15, -1.63, 33.45], [-9.61, -2.89, 33.25], [-9.62, -2.89, 31.28], [-8.13, -1.64, 30.39], [-2.56, -5.75, 29.01], [-9.62, -2.9, 27.72], [-8.12, -1.66, 26.39], [-2.56, -5.77, 25.04], [-9.64, -2.9, 23.77], [-8.12, -1.63, 22.21], [-2.62, -5.65, 21.39], [-2.86, -3.76, 33.45], [-4.33, -5.03, 33.25], [-4.33, -5.02, 31.28], [-2.84, -3.78, 30.39], [-4.59, -3.08, 29.01], [-4.33, -5.03, 27.72], [-2.84, -3.79, 26.4], [-4.6, -3.08, 25.04], [-4.34, -5.06, 23.78], [-2.83, -3.82, 22.42], [-4.59, -3.14, 21.69], [-4.89, -1.09, 33.45], [-6.36, -2.36, 33.25], [-6.37, -2.35, 31.28], [-4.88, -1.11, 30.39], [-6.63, -0.42, 29.01], [-6.36, -2.37, 27.72], [-4.87, -1.12, 26.39], [-6.62, -0.43, 25.04], [-6.37, -2.37, 23.81], [-4.82, -1.17, 22.23], [-6.56, -0.4, 21.39], [-4.08, -6.96, 33.45], [-5.55, -8.23, 33.25], [-5.55, -8.22, 31.28], [-4.06, -6.97, 30.39], [-5.81, -6.28, 29.01], [-5.55, -8.23, 27.72], [-4.06, -7.0, 26.38], [-5.81, -6.3, 25.04], [-5.56, -8.21, 23.71], [-4.1, -6.97, 22.19], [-6.06, -6.2, 21.4], [-6.11, -4.29, 33.45], [-7.58, -5.56, 33.25], [-7.59, -5.55, 31.28], [-6.1, -4.31, 30.39], [-7.85, -3.62, 29.01], [-7.58, -5.56, 27.72], [-6.09, -4.32, 26.4], [-7.86, -3.6, 25.05], [-7.6, -5.57, 23.81], [-6.1, -4.32, 22.43], [-7.82, -3.62, 21.64]], "largest_force_eV_per_A": 0.052}, "notes_on_the_results": {"warnings": ["Hf₃Al₃C₅ has few states at its Fermi level, which its faces, strain or doping can therefore move, and it's calculated without spin–orbit coupling.", "Co₂Si relaxed to a volume 6% under that of the measured structure from which it started."]}, "run_times": ["structure search with the learned potential PET-MAD and D3 (219 atoms): 328 s on 16 vCPUs (AMD EPYC).", "r²SCAN+rVV10 relaxation of a slab in our DFT code, 5 runs (99 to 219 atoms): 88 to 1,094 s each on 16 vCPUs (AMD EPYC, Intel Xeon).", "r²SCAN+rVV10 single point of a slab in our DFT code, 2 runs (219 atoms): 850 to 1,115 s each on 60 vCPUs (Intel Xeon).", "r²SCAN+rVV10 single point of a slab in our DFT code, 3 runs (99 to 120 atoms): 270 to 623 s each on 16 vCPUs (AMD EPYC)."]}